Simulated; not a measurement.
{"formula": "CuZnPtO4", "space_group": "Imma", "property": "magnetic ordering temperature, exchange couplings and magnons", "method": {"name": "r²SCAN+U (U = 3 eV on Cu) fit to collinear orders' energies, with a classical Monte Carlo", "program": "The DFT code and UppASD 6.0.2", "known_error": "Our tests had too few crystals with such spins to give its error."}, "notes": ["These values belong to the calculated collinear order, which may well not be the real one, and another order would have others.", "The couplings are from the energies of collinear orders, with the relaxed crystal held. 15 runs were made, in cells of up to 28 atoms. The k-meshes have 30 to 72 points.", "Without a U, this fit gave KCuF₃ five times its measured temperature, so with spins on Cu its temperatures may be far too high.", "The model leaves out anisotropy, which can hold a collinear order against a small gain.", "The Curie–Weiss temperature is much rougher than an ordering temperature, and can have the wrong sign where couplings compete.", "A coupling's neighbours are the number of such pairs that an atom of its first site has, on average.", "With the same couplings, quantum spins S would have mean-field and Curie–Weiss temperatures (S + 1)/S times as large as these classical ones.", "With a U the couplings and magnons may still be too strong. Classical spins order too low, which can hide that in the temperature.", "The values leave out spin–orbit coupling.", "The remaining notes are on the crystal's structure and ground state.", "In our tests on ten oxides and oxychlorides of divalent Cu, the gap in r²SCAN with a U missed measured ones by 0.4 eV on average, and was from 1.0 too narrow to 0.4 too wide.", "r²SCAN+U can choose the wrong magnetic order, or give one to a crystal that really has none.", "Where Cu is beyond divalent, the gap and the moments can be false: r²SCAN with a U gave both to LaCuO₃, whose films are paramagnetic metals (Wang et al., arXiv:2504.07369, 2025)."], "caution": "Some of these results are doubtful; see the notes after them.", "values": {"neel_temperature_K": null, "mean_field_temperature_K": null, "curie_weiss_temperature_K": 3.7, "model_keeps_the_order": false, "magnon_bandwidth_meV": null, "mean_spins_with_what_they_induce_μB": {"Cu": 1.0}, "chief_couplings": [{"pair": "Cu–Cu", "distance_Å": 2.85, "neighbours": 2, "spins": "half opposed", "J_meV": 4.6}, {"pair": "Cu–Cu", "distance_Å": 5.7, "neighbours": 2, "spins": "opposed", "J_meV": -2.76}, {"pair": "Cu–Cu", "distance_Å": 6.06, "neighbours": 2, "spins": "opposed", "J_meV": -1.24}, {"pair": "Cu–Cu", "distance_Å": 6.12, "neighbours": 4, "spins": "half opposed", "J_meV": 0.06}, {"pair": "Cu–Cu", "distance_Å": 6.12, "neighbours": 4, "spins": "half opposed", "J_meV": -0.06}, {"pair": "Cu–Cu", "distance_Å": 6.7, "neighbours": 4, "spins": "half opposed", "J_meV": -0.06}]}, "structure": {"cell": {"a": 5.705, "b": 6.059, "c": 8.983}, "sites": [["Cu", "4c", 0.25, 0.25, 0.25], ["Zn", "4e", 0, 0.25, 0.6592], ["Pt", "4a", 0, 0, 0], ["O", "8h", 0, 0.0276, 0.2243], ["O", "8i", 0.2331, 0.25, 0.9839]], "relaxed_in": "r²SCAN+U (U = 3 eV on Cu)", "starting_structure": "a calculated one from the Alexandria database"}, "ground_state": {"method": "r²SCAN+U", "program": "dft", "energy_above_hull_meV_per_atom": 0, "magnetic_order": "antiferromagnetic"}, "notes_on_the_results": {"notes": ["They are fitted to E = −Σ J e·e over pairs of unit vectors, so a positive J favours parallel spins. There are 7 couplings, out to 6.7 Å, which take in those of longer bonds. Of the couplings, 1 is too small to tell from none, and taken as none. The fit misses the energies by 0.04 meV per spin, where those energies span 13 meV per spin.", "All of one atom's couplings add up to: Cu +8.01 meV. In such a sum each counts as positive where it favours this order. In the model, parallel spins lie 3.5 meV per spin above this order, with the structure held.", "Cooled in UppASD, the model ends in a spiral or canted state, 1.0 meV per spin below this order. That gain is 20.1% of the cooled state's energy. In that state the Cu–Cu pairs at 2.85 Å that are opposed in this order have a mean cosine of +0.43, and the Cu–Cu pairs at 2.85 Å that are parallel in this order have a mean cosine of +0.43.", "In a classical Monte Carlo (UppASD) the cooled state orders at 13 K, against 39 K in mean field. Since that state isn't the collinear order that was calculated, neither of its temperatures is given as a value. In one direction its order has next to no stiffness, since its layers or chains are hardly coupled or since couplings cancel, and a lone layer or chain of such spins never quite orders. So the Monte Carlo's figure is only an estimate: the temperature at which the order spreads across the finite sample that was simulated, or across one of its layers. Whether and where the real crystal orders would depend on its anisotropy and on quantum fluctuations, which are left out."]}, "run_times": {"this_property": ["r²SCAN+U single point, 10 runs (28 atoms, spin-polarised): from 11 s to 24 s (both of those: 32 k-points) on 16 vCPUs (AMD EPYC), summing to 2.6 min.", "r²SCAN+U single point, 5 runs (spin-polarised): from 16 s (14 atoms, 72 k-points) to 34 s (28 atoms, 36 k-points) on 4 vCPUs (AMD EPYC), summing to 2.2 min.", "UppASD, classical Heisenberg Monte Carlo temperature scan with the model's ground state (4 spins and 36 couplings per cell, supercells of some thousands of spins): 7.0 min on 16 vCPUs (AMD EPYC).", "Together these used 2.7 vCPU-hours."]}}